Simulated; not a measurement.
{"formula": "YScO3", "space_group": "P6_3cm", "property": "point defect", "of": {"defect": "interstitial O"}, "method": {"name": "r²SCAN supercell at one k-point, searched from several starting structures in PBEsol, corrected for its size, and set against HSE06's band edges", "program": "VASP 6.6.1, with our DFT code for the band edges and the permittivity, and pydefect 0.10.1 for the correction"}, "notes": ["Charges from +2 to −2 were calculated, in a supercell of 90 atoms whose images lie 10.7 Å apart. There, at one mean-value k-point, away from Γ, VASP relaxed 18 defect structures with PBEsol, and then, with r²SCAN, the best at each charge that the defect held. A relaxation stops, often at its first step in the second functional, once it is predicted to gain under 4 meV more in the first or 8 meV in the second, and that gain is counted. One that runs out of steps may have up to 50 meV left. The size correction (after Kumagai and Oba) uses a static permittivity of 13.2 to 19.0 by axis.", "The remaining notes are on the crystal's structure and ground state.", "The gap in r²SCAN is typically 20 to 30% too narrow, by our tests."], "caution": "Some of these results are doubtful; see the notes after them.", "values": {"host_band_gap_eV": 4.88, "stable_charges": [1, 0, -2], "transition_levels": [{"charges": "+1/0", "above_valence_band_eV": 0.79, "below_conduction_band_eV": 4.09}, {"charges": "0/-2", "above_valence_band_eV": 1.93, "below_conduction_band_eV": 2.95}], "formation_energy_with_fermi_level_at_valence_band_top_eV": {"+1": 1.44, "0": 2.23, "-1": 4.41, "-2": 6.09}, "formation_energy_with_fermi_level_in_mid_gap_eV": 1.21, "growth_for_these_energies": {"favours_the_defect": "most", "chemical_potentials_from_elements_at_0_K_eV": {"O": -1.1}, "in_equilibrium_with": ["the phases into which the crystal would decompose, in its place", "O₂ gas at 1000 K and 1 bar"]}, "opposite_growth": {"chemical_potentials_from_elements_at_0_K_eV": {"O": -6.43}, "in_equilibrium_with": ["the phases into which the crystal would decompose, in its place", "elemental Sc", "solid Sc₂O₃ from the Materials Project"], "adds_to_formation_energy_eV": 5.33}, "unpaired_electrons": {"+1": 1, "0": 0, "-2": 0}}, "structure": {"cell": {"a": 6.168, "c": 12.178}, "sites": [["Y", "2a", 0, 0, 0], ["Y", "4b", "1/3", "2/3", 0.0382], ["Sc", "6c", 0.3337, 0, 0.2726], ["O", "2a", 0, 0, 0.2979], ["O", "4b", "1/3", "2/3", 0.2532], ["O", "6c", 0.3081, 0, 0.105], ["O", "6c", 0.3588, 0, 0.4392]], "relaxed_in": "r²SCAN", "starting_structure": "a calculated one from the Materials Project"}, "ground_state": {"method": "r²SCAN", "program": "our DFT code", "energy_above_hull_meV_per_atom": 24, "magnetic_order": "none"}, "notes_on_the_results": {"notes": ["Aligned by the mean electrostatic potential, HSE06's valence-band top lies 0.72 eV below r²SCAN's, and its conduction-band bottom 0.50 eV above r²SCAN's, whose gap is 3.66 eV with the supercell's settings. Unless it is said below, a deep level stays put while those edges move, so its depth changes by that edge's shift.", "The level (0/−2) takes more than one electron at once (negative U), and there the charge −1 lies 0.25 eV higher.", "At a charge of −2, it has 3 Sc at 1.95 Å and 2 O at 2.35 Å. At a charge of 0, it has 1 O at 1.51 Å, and one O atom has moved 0.8 Å away from it. At a charge of +1, with one unpaired electron and 56% of the atoms' spin on two O, it has 1 O at 1.41 Å, and one O atom has moved 0.7 Å away from it.", "These energies put the crystal 24 meV per atom above its competing phases of other formulas, which is within the functional's error, so it is taken as level with them, which narrows the chemical potentials' range or fixes them. From its element at 0 K, whatever else that would form, it costs 1.10 eV less.", "At a charge of 0 the defect can capture an electron from the conduction-band bottom, which frees 2.69 eV. Its luminescence isn't settled, since with the atoms held the charge of −1 didn't stay on the defect, so these numbers are only for information. The atoms then rearrange, by 15.0 amu^½ Å in mass-weighted distance, and give 2.66 eV to phonons, so the emission peaks at 0.03 eV. Of that relaxation, 0.15 eV is the correction for the cell's size, mostly for the ions' polarisation beyond it. The motion and its forces are only those within the cell. An atom moves by 1.5 Å or more, so that distance is too long if a like site lies nearer. By the forces that set off that motion, the phonons' mean energy is 7 meV, and so the Huang–Rhys factor is 358. That makes the band 0.33 eV wide at half its height in the cold, and 0.88 eV at 300 K. The two states' parabolas cross 0.00 eV up, which is the classical barrier to capture without light. Any error in HSE06's gap passes into these energies. This capture is at the level (0/−1), 2.18 eV above the valence-band top and 2.69 eV below the conduction-band bottom. That isn't among the levels above, since the state at a charge of −1 misses being stable by 0.25 eV where it comes nearest. In that state, with one unpaired electron and 54% of the atoms' spin on one O, it has 3 Sc at 2.10 to 2.20 Å, 5 O at 2.22 to 2.57 Å and 1 Y at 2.73 Å.", "With the Fermi level at the valence-band top, the formation energy is 2.64 eV at a charge of +2. By these runs that charge is never stable, and in a larger cell the defect may not keep it.", "O₂ is taken as no richer than at 1000 K and 1 bar, and all else is at 0 K. With the Fermi level less than 1.83 eV below the conduction-band bottom its energy is below zero, so it would form until it had pushed the Fermi level back.", "Each charge's spin was chosen at a k-point that splits degenerate levels, and in PBEsol unless another came close there, so a higher one may be the true one. Only its likeliest places were calculated, so a lower one may have been missed. Only the nearest neighbours are listed, so longer bonds may be left out. HSE06 often makes so wide a gap too narrow, by a few tenths of an eV or, in the widest, by over 2 eV, so levels may lie further from one edge or both than is given, and one just inside the true gap may be missed. The edges' error also passes into the formation energies of charged states, and of those with a shallow or localised carrier.", "The remaining notes are on the crystal's structure and ground state.", "Another structure of this formula, one from the Materials Project in space group Pnma, lies 9 meV per atom below the crystal."], "on_the_method": {"known_error": "This sort of defect wasn't checked systematically, but donors' levels deeper than 0.1 eV were 0.4 eV from measured ones on average, and anion vacancies' 0.6 eV; formation energies were 0.5 eV off for Schottky and Frenkel pairs, nearly all in halides, and a like calculation of neutral oxygen vacancies was 0.8 eV off."}}, "run_times": {"this_property": ["Our DFT code, r²SCAN single point (30 atoms, 32 k-points): 16 s on 4 vCPUs (AMD EPYC).", "Our DFT code, HSE06 single point with band energies (30 atoms, 18 k-points, bands at 1 k-point): 80 s on 16 vCPUs (AMD EPYC).", "Our DFT code, r²SCAN single point with band energies (30 atoms, 75 k-points, bands at 4 k-points): 20 s on 4 vCPUs (AMD EPYC).", "Our DFT code, r²SCAN DFPT Γ-point phonons, permittivity and Born charges with their ground state (30 atoms, 32 k-points, further k-points of its own for the field's response): 98 s on 16 vCPUs (AMD EPYC).", "pydefect, finite-size charge corrections, 17 runs: 2 to 3 s each on 4 vCPUs (AMD EPYC), summing to 43 s.", "Its runs, timed or not, include those on the perfect crystal, and any on an element, but not those behind its hull of competing phases."]}}